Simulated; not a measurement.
{"formula": "Cu2ZnSnSe3S", "space_group": "P1", "property": "point defect", "of": {"defect": "Mn on Sn's site"}, "method": {"name": "DD-RSH-CAM supercell at one k-point, with the atoms held where r²SCAN left them after a search in PBEsol, and corrected for its size", "program": "VASP 6.6.1, with our DFT code for the band gap and the permittivities, and pydefect 0.10.1 for the correction", "known_error": "Only four levels of V to Ni in semiconductors were checked, which were 0.5 eV from measured ones on average and up to 1.2."}, "notes": ["Charges from +3 to −3 were calculated, in a supercell of 48 atoms whose images lie 10.5 Å apart. There, at one mean-value k-point, away from Γ, VASP relaxed 35 defect structures with PBEsol, and then, with r²SCAN, the best at each charge that the defect held. A relaxation stops, often at its first step in the second functional, once it is predicted to gain under 4 meV more in the first or 8 meV in the second, and that gain is counted. One that runs out of steps may have up to 50 meV left. The size correction (after Kumagai and Oba) uses a static permittivity of 12.4 to 13.3 by axis, from our DFT code's perturbation theory with r²SCAN. That functional gives this crystal a direct gap of only 0.19 eV, so the permittivity is a rough one, from a coarse k-mesh that avoids the points of high symmetry.", "Only the nearest neighbours are listed, so longer bonds may be left out.", "The remaining notes are on the crystal's structure and ground state.", "r²SCAN puts Cu's and Ag's filled d levels too high, so such a compound's gap is typically 0.6 to 1.1 eV too narrow, and can close."], "caution": "Some of these results are doubtful; see the notes after them.", "values": {"host_band_gap_eV": 1.21, "stable_charges": null, "transition_levels": [{"charges": "0/-1", "above_valence_band_eV": null, "below_conduction_band_eV": null}, {"charges": "-1/-2", "above_valence_band_eV": null, "below_conduction_band_eV": null}]}, "structure": {"cell": {"a": 5.625, "b": 5.627, "c": 6.872, "alpha": 114.05, "beta": 113.9, "gamma": 90.16}, "sites": [["Cu", "1a", 0, 0, 0], ["Cu", "1a", 0.2953, 0.7635, 0.5282], ["Zn", "1a", 0.5277, 0.4827, 0.0084], ["Sn", "1a", 0.7702, 0.2402, 0.5157], ["Se", "1a", 0.1623, 0.6411, 0.7755], ["Se", "1a", 0.3739, 0.373, 0.2542], ["Se", "1a", 0.9134, 0.8537, 0.2547], ["S", "1a", 0.6448, 0.1129, 0.7714]], "relaxed_in": "r²SCAN", "starting_structure": "a calculated one from the Materials Project"}, "ground_state": {"method": "r²SCAN", "program": "our DFT code", "energy_above_hull_meV_per_atom": 16, "magnetic_order": "none"}, "notes_on_the_results": {"notes": ["Those differ slightly, which adds to the error of any difference between the runs, and can by itself fail a check.", "VASP then ran DD-RSH-CAM on six of the defect's structures and on the perfect cell, with the atoms held. Those are the states that were stable in r²SCAN or might become so, with any other spin that lay lowest in PBEsol but that neither of the two could hold, and the hybrid hasn't tested any other charge. The valence-band top is the perfect cell's highest level, moved by r²SCAN's step from its k-point to the true top, and the gap of 1.2 eV is DD-RSH-CAM's by our DFT code. These values leave out spin–orbit coupling, which narrows the ground state's gap by 0.02 eV. DD-RSH-CAM's share of exact exchange falls from 100% at short range to 8% at long range, which is the inverse of the crystal's electronic permittivity, and is half way between at 0.4 Å. In our tests DD-RSH-CAM gives Cu₂O its measured gap, but makes those of CuCl, CuBr and CuI 0.5 to 0.8 eV too wide.", "A carrier is widely spread in the hybrid. In so small a cell its exchange with itself and the size correction then make its level too deep, so that isn't settled. In our tests such acceptors came out 0.15 to 0.35 eV deeper than measured.", "A charge of +1 isn't counted, since its last carriers are probably the band's own, which only so small a cell holds near the defect.", "As the Fermi level rises through the gap, the defect's charge seems to go from +1 to 0, then −1, then −2. (+1/0) isn't settled, and came out 0.21 eV above the valence-band top and 1.00 eV below the conduction-band bottom. (0/−1) isn't settled, and came out 0.30 eV above the valence-band top and 0.91 eV below the conduction-band bottom. (−1/−2) isn't settled, and came out 0.64 eV above the valence-band top and 0.57 eV below the conduction-band bottom.", "Counting from the valence-band top, the study from r²SCAN's energies, in HSE06's gap of 0.9 eV, has (0/−1) at 0.09 eV; (−1/−2) at 0.42 eV. That puts (0/−1) 0.82 eV and (−1/−2) 0.49 eV below HSE06's conduction-band bottom. Not all of that study's levels are settled.", "At a charge of +1, with two unpaired electrons and 64% of the atoms' spin on one Mn, it has 1 S at 2.33 Å and 3 Se at 2.47 Å, where Sn had 1 S at 2.48 Å and 3 Se at 2.57 Å. At a charge of 0, with three unpaired electrons and 74% of the atoms' spin on one Mn, it has 1 S at 2.35 Å and 3 Se at 2.49 Å, where Sn had 1 S at 2.48 Å and 3 Se at 2.57 Å. At a charge of −1, with four unpaired electrons and 85% of the atoms' spin on one Mn, it has 1 S at 2.37 Å and 3 Se at 2.51 Å, where Sn had 1 S at 2.48 Å and 3 Se at 2.57 Å. At a charge of −2, with five unpaired electrons and 98% of the atoms' spin on one Mn, it has 1 S at 2.40 Å and 3 Se at 2.54 Å, where Sn had 1 S at 2.48 Å and 3 Se at 2.57 Å.", "In DD-RSH-CAM some of the charge is in a band at a charge of +3, so that state is left out.", "At a charge of +3 the run of a structure that isn't among the stable ones in r²SCAN didn't finish soundly, and is left out.", "At a charge of +1, DD-RSH-CAM leaves a force of 1.2 eV/Å, net of any in the perfect cell, on an atom, so that state might gain up to some tenths of an eV by relaxing. At a charge of +1, 0 and −1 a carrier has a wide orbital, which in so small a cell gains up to 0.15 eV too much by exchange with itself, so it may be bound that much less.", "Where Mn has a partly filled d or f shell, its levels are less sure, since its structures and spins come from semilocal functionals, and a hybrid too can misplace such a shell. At a charge of +3 a state with two unpaired electrons lay lowest in PBEsol, but had some of its charge in a band. So the one that was kept, with no unpaired electrons, may be an excited state, and that charge more stable than it seems. At a charge of +1 and 0 the host's own atoms have taken moments in the hybrid, which the runs without spin lack. That can make it far too stable, so these levels and energies can't be trusted."]}, "run_times": {"this_property": ["Our DFT code, r²SCAN DFPT permittivity and Born charges with their ground state (8 atoms, 294 k-points, 990-point k-mesh for the density and further k-points of its own for the field's response): 2.2 min on 16 vCPUs (AMD EPYC 9R45).", "Our DFT code, RPA@r²SCAN dielectric matrix at one q-point with its ground state (8 atoms, 4 k-points, 742 empty bands, 150 eV screening cutoff): 30 s on 16 vCPUs (Intel Xeon).", "Our DFT code, DD-RSH-CAM single point (8 atoms, 100 k-points): 2.7 min on 16 vCPUs (AMD EPYC).", "Our DFT code, DD-RSH-CAM's screened stand-in single point with band energies (8 atoms, 100 k-points, bands at 2 k-points): 2.6 min on 16 vCPUs (AMD EPYC).", "Our DFT code, r²SCAN single point (8 atoms, 4×4×4 k-mesh): 30 s on 4 vCPUs (Intel Xeon Platinum 8124M).", "Our DFT code, HSE06 single point with band energies, 2 runs (8 atoms, 100 k-points): 83 s (bands at 2 k-points) and 3.5 min (bands at 7 k-points) on 16 vCPUs.", "Our DFT code, HSE06 single point (8 atoms, 100 k-points): 2.8 min on 16 vCPUs (AMD EPYC).", "Our DFT code, r²SCAN single point with band energies (8 atoms, 5×5×5 k-mesh, bands at 4 k-points): 17 s on 4 vCPUs (Intel Xeon 6975P-C).", "Our DFT code, r²SCAN DFPT permittivity and Born charges with their ground state (8 atoms, 4×4×4 k-mesh): 10 min on 4 vCPUs (AMD EPYC 9R45).", "Our DFT code, r²SCAN DFPT Γ-point phonons with their ground state (8 atoms, 4×4×4 k-mesh): 4.3 min on 4 vCPUs (Intel Xeon 6975P-C).", "pydefect, finite-size charge corrections, 40 runs: 2 to 4 s each on 4 vCPUs, summing to 1.8 min.", "Its runs, timed or not, include those on the perfect crystal, and the semilocal search for the defect's structures."]}}